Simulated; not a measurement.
{"formula": "AgCdInS3", "space_group": "Cm", "property": "point defect", "of": {"defect": "Y on Cd's site"}, "method": {"name": "DD-RSH-CAM supercell at one k-point, with the atoms held where r²SCAN+rVV10 left them after a search in PBEsol, and corrected for its size", "program": "VASP 6.6.1, with our DFT code for the band gap and the permittivities, and pydefect 0.10.1 for the correction", "known_error": "Seventeen donors' levels were 0.19 eV from measured ones on average, but the six deeper than 0.1 eV were 0.4 off and the worst 1.7."}, "notes": ["Charges from +1 to −1 were calculated, in a supercell of 48 atoms whose images lie 10.0 Å apart. There, at one mean-value k-point, away from Γ, VASP relaxed nine defect structures with PBEsol, and then, with r²SCAN+rVV10, the best at each charge that the defect held. A relaxation stops, often at its first step in the second functional, once it is predicted to gain under 4 meV more in the first or 8 meV in the second, and that gain is counted. One that runs out of steps may have up to 50 meV left. The size correction (after Kumagai and Oba) uses a static permittivity of 9.2 to 10.3 by axis.", "Only the nearest neighbours are listed, so longer bonds may be left out.", "A shallow level's depth isn't the hybrid's own, since the model takes its mass and permittivity from the study in r²SCAN.", "The remaining notes are on the crystal's structure and ground state.", "r²SCAN+rVV10 puts Cu's and Ag's filled d levels too high, so such a compound's gap is typically 0.6 to 1.1 eV too narrow, and can close."], "structure": {"cell": {"a": 13.647, "b": 4.076, "c": 5.87, "beta": 115.59}, "sites": [["Ag", "2a", 0, 0, 0], ["Cd", "2a", 0.3358, 0, 0.3373], ["In", "2a", 0.6627, 0, 0.6511], ["S", "2a", 0.167, 0, 0.9073], ["S", "2a", 0.5004, 0, 0.2547], ["S", "2a", 0.829, 0, 0.5848]], "relaxed_in": "r²SCAN+rVV10", "starting_structure": "a calculated one, made by putting other elements into a structure from the Materials Project or the Crystallography Open Database and relaxing it with the learned potential PET-OMat"}, "values": {"host_band_gap_eV": 1.72, "stable_charges": [1, 0], "transition_levels": [{"charges": "+1/0", "above_valence_band_eV": 1.7, "below_conduction_band_eV": 0.02, "kind": "shallow donor"}]}, "ground_state": {"method": "r²SCAN+rVV10", "program": "our DFT code", "energy_above_hull_meV_per_atom": 20, "magnetic_order": "none"}, "notes_on_the_results": {"notes": ["VASP then ran DD-RSH-CAM on three of the defect's structures and on the perfect cell, with the atoms held. Those are the states that were stable in r²SCAN or might become so, and the hybrid hasn't tested any other charge. The valence-band top is the perfect cell's highest level, moved by r²SCAN's step from its k-point to the true top, and the gap of 1.7 eV is DD-RSH-CAM's by our DFT code. DD-RSH-CAM's share of exact exchange falls from 100% at short range to 16% at long range, which is the inverse of the crystal's electronic permittivity, and is half way between at 0.4 Å.", "As the Fermi level rises through the gap, the defect's charge goes from +1 to 0. (+1/0) is shallow: no deeper state of its electron was found, and a hydrogen-like model with a calculated band mass of 0.15 free-electron masses binds it by roughly 0.022 eV. No negative state was found to be stable in the gap (though the crossing (+1/−1) lies only 0.50 eV inside the conduction band).", "Counting from the valence-band top, the study from r²SCAN+rVV10's energies, in HSE06's gap of 1.3 eV, has (+1/0) shallow, about 0.022 eV from the conduction-band bottom by a hydrogen-like model.", "At a charge of +1, it has 4 S at 2.58 to 2.65 Å, where Cd had 4 S at 2.49 to 2.58 Å.", "At a charge of −1 the extra electrons spread widely from each of the search's usual starting structures that settled in PBEsol, whose conduction band lies too low. So three distorted starting structures were relaxed again at a k-point where that band lies 0.31 eV higher. The lowest structure that kept those electrons localised was relaxed in r²SCAN+rVV10 at the usual k-point, and kept them there too."]}, "run_times": {"this_property": ["Our DFT code, r²SCAN DFPT permittivity and Born charges with their ground state (6 atoms, 243 k-points, further k-points of its own for the field's response): 4.7 min on 4 vCPUs (Intel Xeon Platinum 8488C).", "Our DFT code, RPA@r²SCAN dielectric matrix at one q-point with its ground state (6 atoms, 6 k-points, 1,322 empty bands, 150 eV screening cutoff): 27 s on 16 vCPUs (AMD EPYC).", "Our DFT code, DD-RSH-CAM single point (6 atoms, 135 k-points): 92 s on 16 vCPUs (AMD EPYC).", "Our DFT code, DD-RSH-CAM's screened stand-in single point with band energies (6 atoms, 135 k-points, bands at 1 k-point): 2.3 min on 16 vCPUs (Intel Xeon).", "Our DFT code, r²SCAN single point, 2 runs (6 atoms): 6 s (64 k-points) and 18 s (243 k-points) on 4 vCPUs (Intel Xeon).", "Our DFT code, r²SCAN single point with band energies, 2 runs (6 atoms, 144 k-points): 10 s (bands at 10 k-points) and 29 s (bands at 283 k-points) on 4 vCPUs (Intel Xeon).", "Our DFT code, HSE06 single point with band energies (6 atoms, 135 k-points, bands at 1 k-point): 2.4 min on 16 vCPUs (Intel Xeon).", "Our DFT code, r²SCAN single point with band energies (6 atoms, 135 k-points, bands at 4 k-points): 5 s on 4 vCPUs (Intel Xeon 6975P-C).", "Our DFT code, r²SCAN DFPT Γ-point phonons, permittivity and Born charges with their ground state (6 atoms, 243 k-points, further k-points of its own for the field's response): 7 s on one H100 GPU.", "pydefect, finite-size charge corrections, 14 runs: 2 to 3 s each on 4 vCPUs, summing to 39 s.", "Its runs, timed or not, include those on the perfect crystal, and the semilocal search for the defect's structures."]}}